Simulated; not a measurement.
{"formula": "Fe2CrO5", "space_group": "C2/c", "property": "magnetic ordering temperature, exchange couplings and magnons", "method": {"name": "r²SCAN linear response, with a classical Monte Carlo", "program": "The DFT code and UppASD 6.0.2"}, "notes": ["These values belong to the calculated collinear order, which may well not be the real one, and another order would have others.", "The spins are turned slightly, with all the electrons free to relax, and the energy is mapped on E = −Σ J e·e over pairs of unit vectors, so a positive J favours parallel spins.", "The response leaves out the U with which the crystal was relaxed.", "The model leaves out anisotropy, which can hold a collinear order against a small gain.", "The Curie–Weiss temperature is much rougher than an ordering temperature, and can have the wrong sign where couplings compete.", "A coupling's neighbours are the number of such pairs that an atom of its first site has, on average.", "An element's sites are numbered as they come in the structure.", "The remaining notes are on the crystal's structure and ground state.", "In our tests on oxides, the gap in r²SCAN with a U missed measured ones by 0.5 eV on average, and was about as often too wide as too narrow.", "r²SCAN+U can choose the wrong magnetic order, or give one to a crystal that really has none."], "caution": "Some of these results are doubtful; see the notes after them.", "values": {"neel_temperature_K": null, "mean_field_temperature_K": null, "curie_weiss_temperature_K": -762, "model_keeps_the_order": false, "magnon_bandwidth_meV": null, "mean_spins_with_what_they_induce_μB": {"Fe": 4.65, "Cr": 1.96}, "chief_couplings": [{"pair": "Fe–Fe", "distance_Å": 2.82, "neighbours": 1, "spins": "parallel", "J_meV": -1.1}, {"pair": "Fe–Fe", "distance_Å": 3.32, "neighbours": 1, "spins": "opposed", "J_meV": -13.8}, {"pair": "Fe–Fe", "distance_Å": 3.36, "neighbours": 2, "spins": "opposed", "J_meV": -48.6}, {"pair": "Fe–Fe", "distance_Å": 3.46, "neighbours": 2, "spins": "opposed", "J_meV": -35.3}, {"pair": "Fe–Cr", "distance_Å": 2.97, "neighbours": 1, "spins": "half opposed", "J_meV": -4.1}, {"pair": "Fe–Cr", "distance_Å": 3.04, "neighbours": 1, "spins": "half opposed", "J_meV": -8.2}, {"pair": "Fe–Cr", "distance_Å": 3.46, "neighbours": 1, "spins": "half opposed", "J_meV": -13.0}, {"pair": "Fe–Cr", "distance_Å": 3.65, "neighbours": 1, "spins": "half opposed", "J_meV": -14.2}, {"pair": "Fe–Cr", "distance_Å": 3.7, "neighbours": 1, "spins": "half opposed", "J_meV": 6.9}, {"pair": "Cr–Cr", "distance_Å": 3.46, "neighbours": 2, "spins": "opposed", "J_meV": 7.4}]}, "structure": {"cell": {"a": 10.063, "b": 5.015, "c": 6.918, "beta": 111.61}, "sites": [["Fe", "8f", 0.1343, 0.4916, 0.2289], ["Cr", "4a", 0, 0, 0], ["O", "4e", 0, 0.8217, 0.25], ["O", "8f", 0.0833, 0.3359, 0.4531], ["O", "8f", 0.18, 0.1445, 0.145]], "relaxed_in": "r²SCAN+U (U = 2.5 eV on Fe and 1 eV on Cr)", "starting_structure": "a calculated one from the Alexandria database"}, "ground_state": {"method": "r²SCAN+U", "program": "dft", "energy_above_hull_meV_per_atom": 60, "magnetic_order": "antiferromagnetic"}, "notes_on_the_results": {"notes": ["In this calculation it is an insulator, with a gap of 0.40 eV. That is judged on a k-mesh, between whose points so narrow a gap may close. The moment on O1 (0.11 μB) counts as induced, and not as a spin. Induced moments are by Hirshfeld's partitioning.", "All of one atom's couplings add up to: Fe +195, Cr −9.59 meV. In such a sum each counts as positive where it favours this order. The model fades them out between 7 and 14 Å, and each sum is of the faded ones, though the chief couplings are given whole. Pairs that the crystal's symmetry relates have different couplings in this order, which no Heisenberg model on a rigid lattice would give. One cause may be that the order strains the cell, so that the pairs' lengths differ from those listed by up to 0.03 Å. The couplings are therefore averaged, and then add up to: Fe +192, Cr −16.1 meV. In the model, parallel spins lie 143 meV per spin above this order, with the structure held.", "Cooled in UppASD, the model ends in a spiral or canted state, 7.6 meV per spin below this order. That gain is 11.1% of the cooled state's energy. In that state the Cr–Cr pairs at 3.46 Å that are opposed in this order have a mean cosine of +0.94, and the Fe–Cr pairs at 3.65 Å that are parallel in this order have a mean cosine of −0.19. That is for the averaged couplings. With those that were calculated, a small turn lowers this order's energy markedly, so a canted state or another order may lie lower.", "In a classical Monte Carlo (UppASD) the cooled state orders at 478 K, against 741 K in mean field. Since that state isn't the collinear order that was calculated, neither of its temperatures is given as a value. Couplings from small turns may not hold so far from the calculated order, so they suggest only that turning some spins would lower it.", "The response is on a k-mesh of 96 points, with a smearing of 0.05 eV.", "With the same couplings, quantum spins that all had one S would have mean-field and Curie–Weiss temperatures (S + 1)/S times as large as these classical ones. But the model's moments differ in size, and if the real spins do too, no such factor holds.", "For Cr, Mn, Fe and Ni, r²SCAN's couplings are usually too strong (judging by Alaei et al., arXiv:2504.15764). Classical spins order too low, which partly hides that in the temperature.", "The remaining notes are on the crystal's structure and ground state.", "Learned potentials relaxed some other structures of this formula and put them higher, and DFT didn't calculate them, so one may still be lower.", "In its magnetic order, a distortion shifts atoms by up to 0.03 Å, which is averaged out in the structure that is given."]}, "run_times": {"this_property": ["r²SCAN single point (32 atoms, 50 k-points, spin-polarised, light settings): 50 s on 16 vCPUs (AMD EPYC).", "r²SCAN single point with exchange couplings (32 atoms, 96 k-points, spin-polarised): 22 min on 16 vCPUs (Intel Xeon).", "UppASD, classical Heisenberg Monte Carlo temperature scan with the model's ground state (12 spins and 2,524 couplings per cell, supercells of some thousands of spins): 7.9 min on 2 vCPUs (AMD EPYC).", "Together these used 6.4 vCPU-hours."]}}